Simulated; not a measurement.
{"formula": "BaIrO3", "space_group": "P6_3mc", "property": "optical response and colour of a metal", "method": {"name": "r²SCAN", "program": "dft", "known_error": "In our tests on 21 metals, its reflectance near 633 nm missed the measured one by 4 percentage points in the median, but by 19 to 28 in copper, TiN and AuAl₂, and in an earlier test by 38 in VN."}, "notes": ["The spectrum is that of independent particles, without local fields or spin–orbit coupling. The free electrons' damping isn't calculated, but taken as 0.1 eV. The transitions between bands are smeared by 0.1 eV, and their lifetimes, which would smooth peaks and dips, are left out.", "A reflectance is a flat surface's at normal incidence, and the colour is that of its mirror reflection in daylight. They and ε are means over polarisations. The film is free-standing and has that mean ε, and the sunlight is AM1.5G. The sphere is far smaller than the wavelength, and a value for a range is a mean over photon energy. The dip is the lowest clear local minimum from 390 to 750 nm, and its place is only rough.", "The lowest plasmon is taken as the first energy at which ε₁ rises through zero with an ε₂ under 2, or under 5 if that zero is sharp. The strongest peak of energy loss can lie far higher."], "caution": "Some of these results are doubtful; see the notes after them.", "structure": {"cell": {"a": 5.777, "c": 5.099}, "sites": [["Ba", "2b", "1/3", "2/3", 0], ["Ir", "2a", 0, 0, 0.1905], ["O", "6c", 0.1573, 0.8427, 0.4395]], "relaxed_in": "r²SCAN", "starting_structure": "a calculated one from the Alexandria database"}, "values": {"unscreened_plasma_energy_of_free_electrons_eV": 2.75, "least_unscreened_plasma_energy_over_polarisations_eV": 0.82, "polarisation_of_plasmon_and_onset": "along c", "lowest_plasmon_eV": 1.89, "interband_onset_eV": 3.57, "width_of_clear_window_above_plasmon_eV": 1.68, "reflectance_percent": {"450 nm": 16, "550 nm": 11, "633 nm": 11, "650 nm": 15}, "permittivity_at_633_nm": {"ε1": 3.4, "ε2": 0.18}, "dip_in_reflectance": {"wavelength_nm": 600, "reflectance_percent": 10}, "interband_ε2": {"0.5 eV": 0.41, "0.75 eV": 0.07, "1 eV": 0.07, "1.25 eV": 0.21, "1.5 eV": 0.16, "2 eV": 0.07, "3 eV": 0.58, "5 eV": 1.3}, "colour_CIELAB": {"L*": 41, "a*": 3, "b*": -10, "C*": 10}, "sunlight_absorbed_by_an_opaque_piece_percent": 73, "daylight_through_a_10_nm_film_percent": 95, "width_of_hyperbolic_range_eV": 1.15, "absorption_of_a_small_sphere_in_water_um2_per_um3": {"400 to 700 nm": 1.5, "700 to 1350 nm": 14}, "mean_interband_ε2_from_800_to_2500_nm": 0.14}, "ground_state": {"method": "r²SCAN", "program": "dft", "energy_above_hull_meV_per_atom": 10, "magnetic_order": "none"}, "notes_on_the_results": {"notes": ["The free electrons' plasma energy is 2.75 eV (0.8 across c and 4.6 along c). The plasmon is given for light polarised along c, where the crystal conducts best. With the transitions between bands, the lowest plasmon lies at 1.89 eV, where that polarisation's ε₁ rises through zero and ε₂, with the free electrons' part, is 0.45. By axis, the lowest plasmons are: 0.65 eV across c and 1.89 eV along c.", "Up to 8 eV, the mean ε₂ of the transitions between bands has local peaks of 0.21 at 1.3 eV, 2.0 at 4.0 eV, 13 at 5.9 eV and 6.1 at 7.2 eV. For light polarised along c, the ε₂ of the transitions between bands first reaches 1 at 3.57 eV. It stays under 1 from the plasmon up to 3.57 eV, which is a clear window of 1.68 eV.", "At 633 nm, depending on the polarisation, it reflects 14% across c and 5% along c, a contrast of 9 points.", "Between 0.5 and 5 eV, a small sphere of it in water absorbs with its most prominent peak at 0.53 eV, where its cross-section for each volume is 63 μm² per μm³ and ε is −3.5 + 0.60i for the polarisation that absorbs most. The sphere's plasmon needs ε₁ near −3.5 and a small ε₂.", "From 0.67 eV to 1.82 eV the crystal is hyperbolic: ε₁ is negative for one polarisation and positive for another, and in both larger in size than ε₂. The loss matters least at 0.95 eV, where ε is 2.9 + 0.11i across c and −17 + 2.6i along c. Its lower end is set by the positive ε₁, and just beyond it ε is 0.12 + 0.28i across c. Its upper end is set by the negative ε₁, and just beyond it ε is −0.45 + 0.49i along c.", "Its free electrons move almost only along one direction. Such a metal often opens a gap by a Peierls distortion, which needs a larger cell or less symmetry than the relaxation allows.", "The remaining notes are on the crystal's structure and ground state.", "The crystal lies 10 meV per atom above another structure of this formula, one from our own calculations in space group Pnma."]}, "run_times": {"this_property": ["r²SCAN single point with independent-particle optics (10 atoms, 576 k-points, 66 empty bands): 61 min on 4 vCPUs (AMD EPYC)."]}}